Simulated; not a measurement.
{"material": "amorphous Nd₀.₆B₀.₄O₁.₀₉N₀.₂₇ on GaN", "family": "amorphous insulators on GaN and silicon carbide", "design": {"channel": "GaN", "host": "Nd", "guest": "B", "share": 0.4, "nitrogen": 0.2}, "what": "one cell of amorphous Nd₀.₆B₀.₄O₁.₀₉N₀.₂₇", "formula": "Nd27B18N13O48", "method": "Quenched from the melt with the learned potential PET-MAD, which also gave the vibrations, and relaxed with its cell in r²SCAN (our DFT code). The gap with vibrations is from one snapshot, so its difference from the gap at rest is noisy. A gap is at Γ. It passes over one filled level for every 20 anions, and up to as many empty ones that are spread over fewer than ten atoms. The optical permittivity is from r²SCAN in VASP.", "check_against_measurements": {"summary": "Barriers for holes were compared with 18 photoemission values from three groups, mostly of simple oxides on GaN. A change of insulator within one group's values was 0.63 eV off, against 1.03 eV for predicting no change, but among the metal oxides alone it was hardly better than predicting no change. Barriers for electrons failed the same check (1.6 eV off, no better than no change), and oxynitrides, the interface's own dipole and the other properties are unchecked.", "properties": {"barrier for holes": {"bar": "missed, with an error in a change of 0.63 eV, where 0.5 was allowed and predicting no change gives 1.03", "least_change_taken_as_resolved": "0.65 eV"}}, "failed": {"barrier for electrons": "an error in a change of 1.63 eV, against a bar of 0.50 and 1.60 for predicting no change"}}, "known_limit": "Against 12 measured cases on GaN and SiC, ten of this method's conduction edges were within about 0.8 eV, as often high as low. MgO's was about 3 eV too low, and that of an oxide of Al and Ti 1.5 eV too high. So a change in the barrier for electrons between insulators was no better than predicting none. Where our DFT code holds a lanthanide's 4f shell in the core, it uses pslibrary's PAW files with an added f projector. That projector was set by agreement with VASP, so a repeat in VASP isn't wholly independent.", "caveats": ["The learned potential treated Nd as La. DFT has Nd with its 4f shell in the core, so the edges leave out any 4f levels.", "By our own rule, a cell is partly crystallised if its cations' strongest Bragg peak is over half a perfect crystal's. Glassy ones have 0.15 to 0.4 of it, and some lie between.", "The hybrid's gaps of these glasses can miss those of real films by about 2 eV either way. Silica's is 9.9 eV against a measured 8.9 (Afanas'ev and Stesmans, 2000), and MgO's barriers on GaN are 2.3 eV for holes and 0.1 for electrons, against a measured 1.2 and 2.8 (Supardan and colleagues, 2019)."], "quench_ps": 13.8, "partly_crystallised": false, "density_g_cm3": 5.551, "optical_permittivity_zz": 3.85, "gap_ev": {"r2scan": 3.584, "hse06": 4.406, "dielectric_dependent_pbe0": 5.216, "dielectric_dependent_pbe0_with_vibrations": 4.917}, "cations": {"B": {"anions_around": 2.722, "median_bond_angstrom": 1.377}, "Nd": {"anions_around": 7.148, "median_bond_angstrom": 2.477}}, "largest_force_left_ev_angstrom": 0.026, "structure_from_learned_potential": {"lattice_angstrom": [[11.667, 0.0, 0.0], [0.0, 11.667, 0.0], [0.0, 0.0, 11.667]], "sites_fractional": [["O", 0.3255, 0.8391, 0.1573], ["Nd", 0.6139, 0.7385, 0.3691], ["O", 0.1796, 0.9863, 0.4987], ["O", 0.5059, 0.0929, 0.0074], ["O", 0.5414, 0.1674, 0.7079], ["O", 0.6231, 0.5133, 0.2714], ["B", 0.8128, 0.0226, 0.4077], ["B", 0.3698, 0.7385, 0.2008], ["Nd", 0.7037, 0.0406, 0.9381], ["B", 0.4448, 0.7034, 0.5598], ["B", 0.0873, 0.9979, 0.2497], ["B", 0.5918, 0.1925, 0.3592], ["Nd", 0.9808, 0.0986, 0.8482], ["N", 0.7416, 0.9309, 0.3947], ["O", 0.8496, 0.9619, 0.7407], ["O", 0.5093, 0.8012, 0.5429], ["B", 0.6643, 0.1363, 0.1761], ["N", 0.9704, 0.2696, 0.0199], ["O", 0.1776, 0.1995, 0.8464], ["Nd", 0.2908, 0.5064, 0.5919], ["O", 0.0264, 0.5751, 0.2377], ["O", 0.7407, 0.5876, 0.8511], ["Nd", 0.8145, 0.5586, 0.6489], ["B", 0.1557, 0.1883, 0.3313], ["O", 0.3331, 0.2573, 0.1518], ["O", 0.1871, 0.2279, 0.4352], ["N", 0.7162, 0.0299, 0.2023], ["Nd", 0.2746, 0.4442, 0.2385], ["O", 0.5544, 0.9403, 0.3105], ["Nd", 0.5286, 0.4963, 0.7894], ["Nd", 0.8888, 0.2055, 0.227], ["B", 0.9816, 0.708, 0.5498], ["O", 0.4393, 0.473, 0.3508], ["Nd", 0.0276, 0.5736, 0.0391], ["O", 0.4876, 0.7247, 0.2061], ["O", 0.0977, 0.2646, 0.2606], ["N", 0.6118, 0.1986, 0.4696], ["O", 0.6347, 0.4644, 0.9671], ["B", 0.2406, 0.0209, 0.4068], ["Nd", 0.8788, 0.7939, 0.8553], ["Nd", 0.5074, 0.0108, 0.5373], ["N", 0.5716, 0.1887, 0.2453], ["Nd", 0.9654, 0.9587, 0.5844], ["Nd", 0.3712, 0.1004, 0.8621], ["O", 0.361, 0.0158, 0.6714], ["Nd", 0.4009, 0.0342, 0.1857], ["O", 0.1101, 0.9824, 0.7274], ["B", 0.7424, 0.4977, 0.9284], ["N", 0.4115, 0.3172, 0.8898], ["O", 0.7494, 0.7207, 0.219], ["B", 0.4908, 0.2581, 0.6682], ["O", 0.4921, 0.5999, 0.5948], ["O", 0.0678, 0.8855, 0.2735], ["Nd", 0.2381, 0.8421, 0.6684], ["N", 0.3407, 0.5923, 0.828], ["O", 0.9181, 0.3953, 0.6307], ["O", 0.9656, 0.6123, 0.481], ["N", 0.8861, 0.1052, 0.4285], ["N", 0.4385, 0.3492, 0.6274], ["O", 0.7116, 0.2029, 0.0899], ["B", 0.3976, 0.7031, 0.8542], ["O", 0.5123, 0.6949, 0.8793], ["O", 0.4593, 0.4823, 0.1494], ["O", 0.7185, 0.5882, 0.4716], ["O", 0.0983, 0.7546, 0.7965], ["O", 0.6779, 0.4104, 0.6597], ["Nd", 0.1873, 0.8344, 0.995], ["Nd", 0.1365, 0.6979, 0.3532], ["Nd", 0.8345, 0.554, 0.3083], ["Nd", 0.6171, 0.6844, 0.051], ["N", 0.993, 0.7617, 0.027], ["O", 0.7199, 0.831, 0.983], ["B", 0.3127, 0.3704, 0.9045], ["Nd", 0.1974, 0.1543, 0.631], ["O", 0.3412, 0.8079, 0.8523], ["B", 0.6672, 0.9693, 0.2995], ["O", 0.8866, 0.9859, 0.978], ["B", 0.0735, 0.6436, 0.7689], ["O", 0.1918, 0.4999, 0.4144], ["O", 0.9832, 0.5884, 0.8254], ["O", 0.1274, 0.5791, 0.688], ["B", 0.8961, 0.3508, 0.9966], ["Nd", 0.5247, 0.3067, 0.0653], ["O", 0.3287, 0.7059, 0.5347], ["B", 0.5095, 0.4944, 0.255], ["O", 0.0748, 0.7784, 0.5324], ["N", 0.8447, 0.4509, 0.9773], ["Nd", 0.7897, 0.2293, 0.6405], ["O", 0.2974, 0.6546, 0.2409], ["O", 0.0212, 0.0529, 0.1685], ["O", 0.9024, 0.7452, 0.6287], ["O", 0.2199, 0.6332, 0.9986], ["Nd", 0.1649, 0.1986, 0.0641], ["O", 0.8695, 0.3648, 0.3421], ["O", 0.1635, 0.3546, 0.6286], ["O", 0.9899, 0.1703, 0.6559], ["Nd", 0.0569, 0.3855, 0.7804], ["Nd", 0.5889, 0.4223, 0.4812], ["B", 0.263, 0.5591, 0.9168], ["N", 0.1805, 0.0668, 0.3015], ["N", 0.221, 0.4381, 0.929], ["O", 0.2625, 0.0302, 0.02], ["Nd", 0.0382, 0.3775, 0.4625], ["O", 0.7949, 0.1834, 0.825], ["O", 0.3575, 0.0262, 0.4042], ["Nd", 0.881, 0.8756, 0.1492]]}, "structure_after_r2scan": {"lattice_angstrom": [[11.801, -0.015, 0.226], [-0.015, 11.35, 0.081], [0.226, 0.081, 11.258]], "sites_fractional": [["O", 0.3196, 0.8362, 0.1592], ["Nd", 0.6097, 0.7359, 0.3682], ["O", 0.1763, 0.9869, 0.5011], ["O", 0.5111, 0.0875, 0.0002], ["O", 0.5401, 0.1576, 0.7024], ["O", 0.6223, 0.5165, 0.2745], ["B", 0.7945, 0.0129, 0.4214], ["B", 0.3682, 0.733, 0.1987], ["Nd", 0.7079, 0.0407, 0.9326], ["B", 0.4469, 0.7073, 0.5639], ["B", 0.0802, 0.9991, 0.2527], ["B", 0.5872, 0.2002, 0.3539], ["Nd", 0.9756, 0.1042, 0.8438], ["N", 0.7101, 0.932, 0.4131], ["O", 0.8521, 0.9633, 0.7451], ["O", 0.5104, 0.8081, 0.548], ["B", 0.6635, 0.1381, 0.1747], ["N", 0.9744, 0.2812, 0.0052], ["O", 0.1762, 0.1985, 0.8425], ["Nd", 0.2991, 0.5044, 0.5886], ["O", 0.0277, 0.5566, 0.2443], ["O", 0.7498, 0.5948, 0.8581], ["Nd", 0.8157, 0.5595, 0.6506], ["B", 0.1557, 0.1937, 0.3249], ["O", 0.3282, 0.2491, 0.1475], ["O", 0.2009, 0.2405, 0.422], ["N", 0.7207, 0.0348, 0.2098], ["Nd", 0.2837, 0.4329, 0.2469], ["O", 0.546, 0.9368, 0.2986], ["Nd", 0.5286, 0.4928, 0.7884], ["Nd", 0.8825, 0.2039, 0.2334], ["B", 0.9872, 0.7074, 0.5514], ["O", 0.4405, 0.4674, 0.3613], ["Nd", 0.0329, 0.5703, 0.0414], ["O", 0.485, 0.7209, 0.2022], ["O", 0.0887, 0.269, 0.2588], ["N", 0.6163, 0.2083, 0.4647], ["O", 0.6351, 0.46, 0.964], ["B", 0.237, 0.0225, 0.4029], ["Nd", 0.8871, 0.7943, 0.8603], ["Nd", 0.5019, 0.0136, 0.5246], ["N", 0.5612, 0.1855, 0.2392], ["Nd", 0.9724, 0.9586, 0.5824], ["Nd", 0.3748, 0.0996, 0.8582], ["O", 0.3531, 0.021, 0.6685], ["Nd", 0.3944, 0.0357, 0.1804], ["O", 0.1039, 0.9816, 0.7339], ["B", 0.7441, 0.5009, 0.9383], ["N", 0.4127, 0.3174, 0.8867], ["O", 0.7506, 0.7233, 0.2211], ["B", 0.4941, 0.2537, 0.6631], ["O", 0.4963, 0.5997, 0.5917], ["O", 0.0554, 0.8853, 0.2832], ["Nd", 0.2363, 0.8449, 0.6654], ["N", 0.3424, 0.5908, 0.8208], ["O", 0.9225, 0.3991, 0.634], ["O", 0.9655, 0.6122, 0.4795], ["N", 0.8766, 0.0892, 0.4331], ["N", 0.4433, 0.3498, 0.6267], ["O", 0.713, 0.2076, 0.0855], ["B", 0.3979, 0.7033, 0.8507], ["O", 0.5082, 0.6905, 0.8841], ["O", 0.4644, 0.4718, 0.1523], ["O", 0.7236, 0.5943, 0.4728], ["O", 0.1048, 0.7526, 0.8014], ["O", 0.6804, 0.4122, 0.6635], ["Nd", 0.189, 0.834, 0.9925], ["Nd", 0.1326, 0.6932, 0.3428], ["Nd", 0.8343, 0.5518, 0.3057], ["Nd", 0.6198, 0.6819, 0.0492], ["N", 0.9994, 0.7628, 0.0378], ["O", 0.722, 0.8329, 0.9792], ["B", 0.3128, 0.3683, 0.9028], ["Nd", 0.1961, 0.1548, 0.6287], ["O", 0.3442, 0.8114, 0.8449], ["B", 0.6567, 0.97, 0.3023], ["O", 0.8883, 0.9885, 0.9818], ["B", 0.0783, 0.6406, 0.7711], ["O", 0.1949, 0.5077, 0.4177], ["O", 0.9859, 0.5846, 0.83], ["O", 0.1327, 0.5751, 0.6872], ["B", 0.8947, 0.3625, 0.0059], ["Nd", 0.5257, 0.3002, 0.0584], ["O", 0.3334, 0.709, 0.5401], ["B", 0.5107, 0.4897, 0.2598], ["O", 0.082, 0.7755, 0.5304], ["N", 0.8374, 0.4647, 0.0104], ["Nd", 0.7999, 0.2333, 0.6251], ["O", 0.2976, 0.6431, 0.2384], ["O", 0.0158, 0.0568, 0.1704], ["O", 0.9095, 0.7465, 0.6363], ["O", 0.2222, 0.6327, 0.0009], ["Nd", 0.1606, 0.1985, 0.0599], ["O", 0.8618, 0.3591, 0.3601], ["O", 0.1691, 0.3544, 0.6232], ["O", 0.9948, 0.1717, 0.6394], ["Nd", 0.0613, 0.3861, 0.781], ["Nd", 0.5954, 0.4267, 0.4834], ["B", 0.2644, 0.5577, 0.915], ["N", 0.1748, 0.068, 0.298], ["N", 0.2187, 0.4336, 0.9298], ["O", 0.2599, 0.0297, 0.0172], ["Nd", 0.0441, 0.3867, 0.4611], ["O", 0.796, 0.1878, 0.8163], ["O", 0.3523, 0.027, 0.3964], ["Nd", 0.8809, 0.8788, 0.154]]}, "run_times": ["r²SCAN and HSE06 on the channel's crystal in our DFT code (4 atoms): 11 s on 16 vCPUs (Intel Xeon).", "melt, quench and vibrations of the glass with PET-MAD, 6 runs (106 atoms): 1,444 to 1,921 s each on 4 vCPUs (AMD EPYC).", "r²SCAN relaxation of the glass in our DFT code, 6 runs (106 atoms): 229 to 517 s each on 16 vCPUs (AMD EPYC, Intel Xeon).", "levels of the glass in our DFT code, once with HSE06 and twice with dielectric-dependent PBE0, 6 runs (106 atoms): 232 to 875 s each on 16 vCPUs (AMD EPYC, Intel Xeon).", "melt and quench of the insulator on the channel with PET-MAD, 10 runs (290 atoms): 1,197 to 2,632 s each on 16 vCPUs (AMD EPYC).", "r²SCAN relaxation of the stack in our DFT code, 10 runs (380 atoms): 529 to 1,975 s each on 16 vCPUs (AMD EPYC, Intel Xeon)."]}